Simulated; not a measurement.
{"formula": "Rb3U3Ge2O13", "space_group": "P-62c", "property": "Bader charges", "method": {"name": "r²SCAN+U (U = 1 eV on uranium), with Bader's analysis of the density", "program": "our DFT code", "known_error": "In our tests on over 100 crystals, our DFT code's and VASP's mean charges of an element differed by 0.01 e in the median, and by about 0.3 e at most, in perchlorates, where our DFT code's match a calculation with all the electrons."}, "notes": ["Sites are numbered by element in the order of the structure's list, and are given only where an element's atoms differ by 0.05 e or more.", "A Bader charge is not an oxidation state: in a salt it's usually smaller, and in an alloy it also counts how the atoms share the space.", "Our own script averages the atoms' charges, and gives any maximum of the density on a bond between two like atoms of a non-metal or metalloid to those atoms.", "The values leave out spin–orbit coupling.", "The remaining notes are on the crystal's structure and ground state.", "The ground state's moments on uranium are the spins alone, without the orbital moments that spin–orbit coupling brings. The real moments on uranium, and their order, may be quite different, or they may vanish.", "In our tests on UO₂, CeO₂ and CeF₃, the gap in r²SCAN+U was about 1 to 3 eV too narrow (against the measured gaps in Chen and Kaltsoyannis, J. Phys. Chem. C 126, 11426, 2022; Lukens et al., Chemical Science, 2023; and Itoh et al., Journal of Luminescence, 2009).", "With spin–orbit coupling a gap in r²SCAN+U is usually too narrow, so it needn't be nearer the real one than the gap without.", "r²SCAN+U can choose the wrong magnetic order, or give one to a crystal that really has none."], "caution": "The crystal's structure or ground state is in some doubt; see the notes after the results.", "structure": {"cell": {"a": 9.844, "c": 8.46}, "sites": [["Rb", "6h", 0.4159, 0.028, 0.25], ["U", "6g", 0.7615, 0, 0], ["Ge", "4f", "1/3", "2/3", 0.043], ["O", "2c", "1/3", "2/3", 0.25], ["O", "6g", 0.1852, 0, 0], ["O", "6h", 0.0127, 0.7596, 0.25], ["O", "12i", 0.1776, 0.6875, 0.5222]], "relaxed_in": "r²SCAN+U (U = 1 eV on uranium)", "starting_structure": "a measured one from the Crystallography Open Database"}, "values": {"mean_charges_e": {"Rb": 0.88, "U": 2.91, "Ge": 2.49, "O": -1.26}, "charges_of_unlike_sites_e": {"O1": -1.38, "O2": -1.21, "O3": -1.17, "O4": -1.3}, "mean_basin_volumes_Å3": {"Rb": 25.5, "U": 15.7, "Ge": 7.9, "O": 16.6}}, "ground_state": {"method": "r²SCAN+U", "program": "our DFT code", "energy_above_hull_meV_per_atom": 0, "magnetic_order": "antiferromagnetic"}, "notes_on_the_results": {"notes": ["The remaining notes are on the crystal's structure and ground state.", "The ground state's band edges weren't searched for again with spin–orbit coupling, so its gap with that may be too wide."]}, "run_times": {"this_property": ["Our DFT code, r²SCAN+U single point with Bader charges (42 atoms, 80 k-points, spin-polarised): 6.0 min on 16 vCPUs (AMD EPYC)."]}}